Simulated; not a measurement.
{"formula": "MoCr2PtN", "space_group": "P4/mmm", "property": "magnetic ground state among collinear orders", "method": {"name": "r²SCAN", "program": "dft", "known_error": "On metals of V to Ni other than oxides and halides in our tests, it told rightly whether a magnet has a net moment or is an antiferromagnet in 82 of 96, made strong magnets' net moments 14% too large on average, and gave moments to 13 of 22 that have no magnetic order. Its competing phases and elements may have used any of our builds. Put on one zero, their energies agreed within 0.13 meV per atom in nine of ten, but about one magnetic run in fifty ended in another state."}, "notes": ["The moments are spins alone, and a site's is that within a sphere whose radius is about 0.4 of its atom's shortest bond.", "The values with spin–orbit coupling rest on a further run, with no atom moved and the spins started along c. All the others leave it out.", "Plain r²SCAN's moments in the antiferromagnetic metals that we tested were about right where the measured ones are large, but 1 to 2 μB too high where those are about 2 μB or less. Plain r²SCAN also gives moments, small or large, to many metals that have no magnetic order."], "caution": "Some of these results are doubtful; see the notes after them.", "structure": {"cell": {"a": 3.943, "c": 4.062}, "sites": [["Mo", "1a", 0, 0, 0], ["Cr", "2e", 0, 0.5, 0.5], ["Pt", "1c", 0.5, 0.5, 0], ["N", "1b", 0, 0, 0.5]], "relaxed_in": "r²SCAN", "starting_structure": "a calculated one from the Alexandria database"}, "values": {"magnetic_order": "antiferromagnetic", "kind_of_order_is_decided_in_this_method": true, "net_moment_μB_per_formula_unit": 0.0, "site_moments_μB": {"Cr": [2.19, -2.19]}, "with_spin_orbit": {"sizes_of_spin_moments_μB": {"Cr": 2.18}}, "without_it_on_the_same_k_points": {"sizes_of_spin_moments_μB": {"Cr": 2.19}}, "list_of_orders": [{"order": "the ground state's order (spins opposed in all of the Cr–Cr pairs at 2.85 Å, none at 4.00 Å, none of the other Cr–Cr pairs at 4.03 Å and none of the bridged Cr–Cr pairs at 4.03 Å)", "energy_meV_per_magnetic_atom": -143}, {"order": "spins opposed in all of the Cr–Cr pairs at 2.85 Å, half at 4.00 Å, none of the other Cr–Cr pairs at 4.03 Å and none of the bridged Cr–Cr pairs at 4.03 Å", "energy_meV_per_magnetic_atom": -97}, {"order": "spins opposed in half of the Cr–Cr pairs at 2.85 Å, all at 4.00 Å, all of the other Cr–Cr pairs at 4.03 Å and all of the bridged Cr–Cr pairs at 4.03 Å", "energy_meV_per_magnetic_atom": -69}, {"order": "parallel spins on Cr with Mo opposed", "energy_meV_per_magnetic_atom": 0}]}, "ground_state": {"method": "r²SCAN", "program": "dft", "energy_above_hull_meV_per_atom": 117}, "notes_on_the_results": {"notes": ["By their coarse meshes of k-points, the list's energies can be several meV off.", "Spins are opposed in all of the Cr–Cr pairs at 2.79 Å and in none at 3.94 Å. The spins form alternating (100) layers, 2.0 Å apart. The pairs that N bridges at over 140° are Cr–N–Cr at 3.94 Å (180°), all parallel.", "This is the lowest state found from 11 collinear starts. The list's distances and energies, per Cr, are from rougher runs with fewer k-points, on the structure relaxed from parallel spins. With the two compared states relaxed and with the full k-points, this state lies 184 meV per Cr below the state whose large Cr spins are parallel. The list leaves out further states, from −45 up."]}}